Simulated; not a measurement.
{"formula": "C12H12FeN10O2", "space_group": "P2_1/c", "property": "band gap", "method": {"name": "HSE06, without phonons or spin–orbit coupling, but for the values that name the coupling", "program": "dft", "known_error": ""}, "notes": ["If this gap lies between the filled and the empty d levels of Fe, HSE06 may overstate it, since in pyrite it sets such levels over 1 eV farther apart than GW does (Zhang and Jiang, 2021, Front. Chem. 9, 747972).", "HSE06's band edges were sought on its k-mesh, at points where the ground state's bands lie at or near their edges, and where its own levels pointed to a narrower gap. So a place that symmetry doesn't fix is usually taken from those bands, and is only rough.", "Coordinates of k are in the reciprocal axes of the conventional cell."], "caution": "The crystal's structure or ground state is in some doubt; see the notes after the results.", "values": {"band_gap_eV": 2.94, "gap_type": "direct", "valence_top_at": "near k = (0.11, 0, −0.41)", "conduction_bottom_at": "near k = (0.11, 0, −0.41)", "least_direct_gap_eV": 2.94, "band_gap_with_spin_orbit_eV": 2.93}, "structure": {"cell": {"a": 7.883, "b": 12.343, "c": 6.983, "beta": 98.57}, "sites": [["Fe", "2a", 0, 0, 0], ["C", "4e", 0.0855, 0.2156, 0.959], ["C", "4e", 0.2264, 0.1596, 0.8934], ["C", "4e", 0.3148, -0.0101, 0.8108], ["C", "4e", 0.3681, 0.2089, 0.8346], ["C", "4e", 0.4571, 0.034, 0.7445], ["C", "4e", 0.4866, 0.1448, 0.759], ["O", "4e", 0.143, 0.0092, 0.2613], ["N", "4e", 0.0497, 0.1797, 0.4706], ["N", "4e", 0.0416, 0.6549, 0.4891], ["N", "4e", 0.1032, 0.677, 0.9679], ["N", "4e", 0.1587, 0.7245, 0.4434], ["N", "4e", 0.2007, 0.0506, 0.8869], ["H", "4e", 0.1088, 0.0692, 0.3429], ["H", "4e", 0.1387, 0.5578, 0.8389], ["H", "4e", 0.2913, 0.5965, 0.3068], ["H", "4e", 0.3815, 0.2039, 0.3461], ["H", "4e", 0.4011, 0.6808, 0.788], ["H", "4e", 0.4524, 0.4815, 0.8122]], "relaxed_in": "r²SCAN+rVV10", "starting_structure": "a measured one from the Crystallography Open Database"}, "ground_state": {"method": "r²SCAN+rVV10", "program": "dft", "energy_above_hull_meV_per_atom": 229, "band_gap_eV": 1.48, "magnetic_order": "none"}, "notes_on_the_results": {"notes": ["The valence bands are as high at the zone-boundary point k = (0, 0.5, 0.5), to within 0.01 eV.", "The gap with spin–orbit coupling is HSE06's, less the 0.01 eV that the coupling takes from the gap in r²SCAN on this structure.", "The remaining notes are on the crystal's structure and ground state.", "Its volume ends 12% smaller than in the measured structure from which it began. The calculation leaves out thermal and zero-point expansion.", "An atom of Fe has a shortest bond of 1.94 Å, against 2.14 in the starting structure. So it may have ended in a lower spin state than the real crystal's, and then the structure, moments and gap aren't the real one's."]}, "run_times": {"this_property": ["HSE06 single point with band energies (74 atoms, 24 k-points, bands at 7 k-points): 55 s on 32 vCPUs (Intel Xeon).", "r²SCAN single point, 2 runs (74 atoms): 15 s (20 k-points) and 33 s (60 k-points) on 16 vCPUs (Intel Xeon).", "r²SCAN single point with band energies, 2 runs (74 atoms, 20 k-points): 15 s (bands at 33 k-points) and 30 s (bands at 69 k-points) on 16 vCPUs (Intel Xeon).", "r²SCAN+SOC single point with band energies (74 atoms, 20 k-points, with a search for the band edges over many further k-points): 31 s on 16 vCPUs (Intel Xeon).", "Together these used 62 vCPU-minutes.", "Of these, the runs added for a study of the band edges with spin–orbit coupling (methods run: r²SCAN, r²SCAN+SOC) used 33 vCPU-minutes.", "A calculation may also rest on runs that weren't added for it."]}}